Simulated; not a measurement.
{"subject": "A step of wet etching: the Si–C bond of Si(OSiH₃)(OH)₂–CH₃, attacked in water by HF with H₃O⁺, with 3 further water molecules", "context": "The cluster is a free molecule that stands for one site of a low-k organosilicate, with no lattice to hold it. The etchant is met in acidified HF. Clusters and etchants are crossed systematically, so this needn't be a workable etch, and one step's rate isn't a film's etch rate.", "cluster_smiles": "O[Si:1](O)(O[SiH3])[CH3:2]", "etchant_smiles": "[FH:3].[OH3+]", "numbered_atoms": "1 is the centre, 2 leaves it, and 3 or an atom like it attacks. Protons on N, O, S and halogens are free to move, so the names are of the starting forms.", "total_charge": 1, "method": {"search": "A learned potential (OrbMol-v2), with a correction for the solvent that we fitted to DFT, searched at random for the complexes, intermediates and saddles, with protons passing directly or by way of the other molecules. It kept only paths on which the named etchant breaks the named bond, though a water may bind the centre too, and which leave the cluster's other bonds whole. So an attack by another of the molecules, on another bond or on a capping group may be faster. Most of that search ran on a quicker network that we taught to copy the potential, which then refined the lowest. All structures are closed shells, so no path by way of radicals, or of the solid's own electrons and holes, was searched.", "structures_and_vibrations": "B3LYP-D4 in PySCF, in a C-PCM continuum of water with SMD's radii (but at least 2 Å for metals), then converged the lowest candidates, followed each saddle downhill to both its ends by relaxations in short steps, and gave the vibrations, by differences of its forces. Its basis is def2-SVP on H to F, and def2-TZVP on heavier atoms without the main groups' f functions, with diffuse functions on N, chalcogens and halogens. Every structure, vibration and energy here is from DFT or beyond. ", "energies": "Final energies are single points by PySCF, in the def2-TZVPD basis with density fitting, in SMD's continuum of water at 25 °C, with SMD18's radii for Br and I and at least 2 Å for each metal. Elements past Kr have def2's scalar-relativistic core potentials, and there is no other relativity, no spin–orbit coupling and no counterpoise correction. The second continuum is C-PCM, with 1.2 times the van der Waals radii (1.32 Å for H, and at least 2.4 Å for metals) and no surface tensions. The values in a vacuum are on the same structures. There most ions with two or more negative charges don't bind their last electrons, which only the basis holds in. CCSD(T) is a composite estimate of its basis limit in a vacuum, with ωB97M-V's solvation energy added: Hartree–Fock in quadruple zeta, MP2's correlation extrapolated from triple and quadruple zeta (both by PySCF), and Psi4's DLPNO-CCSD(T) less its local MP2 in triple zeta, with its normal cut-offs, but for a tight one on pairs and looser ones on triples. The bases are jun-cc-pV(n+d)Z for H, B to F and Al to Cl, cc-pwCVnZ for the d block, and aug-cc-pwCVnZ less its highest diffuse shell for the heavier p block, with core potentials from Cu on. The d block's outer cores and the heavier p block's d shells are correlated, and other cores are frozen. On 14 small reactions of ours, the local approximation was 0.014 eV (0.6% of their mean size) from canonical CCSD(T) on average, and at most 0.04 eV (3%), and bound every complex a little too weakly.", "charges_and_bond_orders": "Charges, Wiberg's bond orders (both in intrinsic atomic orbitals) and frontier levels are ωB97M-V's in SMD. Atoms are numbered by their lines in that point's own structure, and angles are in degrees.", "free_energies": "A free energy adds to each method's energy the zero-point and thermal terms of a rigid rotor and harmonic oscillator, with Grimme's free-rotor entropy for soft modes, at 1 mol/L. Each state is the lowest arrangement that was found for it, with no symmetry number or entropy of conformers, so values are for one bond. Changes of conformer and of hydrogen bonds, the moves of protons away from an intermediate's centre or within the reactants' and products' complexes, and a metal's uptake of water are all taken to be fast.", "barriers_and_rates": "The barrier is the largest rise in free energy along the path, from the separate reactants, their complex, or any intermediate that is reached before that rise's top. B3LYP-D4, with estimated thermal terms, judges which minima off the path are so reached. But where such a minimum seemed deep enough to raise the barrier, and its way in lay within about 30 kJ/mol of that top, ωB97M-V at 25 °C settles it for all methods. Every method's barrier is along the path that is lowest by ωB97M-V, which needn't be its own lowest. Rates are Eyring's, with no tunnelling or recrossing. The continuum is that of pure water at 25 °C at every temperature, which is a rough stand-in for a hot or concentrated bath, and its own entropy is counted in the energy. Bringing molecules together costs a gas's entropy here, so a barrier from the separate reactants probably grows too fast with temperature, by roughly 15 kJ/mol in 100 K, and these rates give no reliable activation energy."}, "known_errors": "These calculations missed their check against measurements, in every method. On 31 measured rates of molecules in water, ωB97M-V's barriers are 13 kJ/mol (17%) off on average, which is over a hundredfold in rate. It orders 49 of 53 clearly different pairs of molecules' rates rightly, but its differences are about as far off as the measured ones are large. Against 19 etch rates of Si, Ge and their compounds, each taken as one site's barrier, it's 27 kJ/mol (30%) off, and orders only 16 of 21 clear pairs rightly, so it doesn't predict selectivities. Its 22 activation energies are 30 kJ/mol (51%) too low on average. No molecule tested an oxidation, fluoride's attack on Si, or any bond of Si or Ge but Si–O, and nothing tested HfO₂, ZrO₂, a low-k film or any III–V compound but AlN. In our own tests, three new searches in place of the one, with an earlier and less thorough way of following them up, moved 102 barriers by 4 kJ/mol (6%) on average, 13 of them by over 10, and by at most 26. Converging and vibrating the structures again in a triple-zeta basis on every atom moved 21 smaller cases' barriers by 1.2 kJ/mol (1.4%) on average, and by at most 4. The forces leave out the grid's response. Adding it, on a finer grid, moved 34 structures' free energies by 0.3 kJ/mol on average (0.4% of a typical barrier), and by at most 3.", "separate_reactants": {"about": "The zero of every level is the cluster alone at 1 mol/L, and the etchant together with its waters at 1 mol/L, each in the continuum. That leaves out the coming together of HF and H₃O⁺ from a dilute bath, whose free energy is +21 kJ/mol by ωB97M-V at 1 mol/L, from three waters round each.", "cluster": {"centre": "Si2", "centre's_charge": 1.86, "centre's_neighbours": [{"atoms": "Si2–C1", "group": "CH₃, which leaves", "length_ang": 1.839, "bond_order": 0.8, "charge": -0.94}, {"atoms": "Si2–O3", "group": "OH", "length_ang": 1.648, "bond_order": 0.75, "charge": -0.91, "hydrogen_bonds_accepted": 0, "angle_from_the_leaving_atom": 107}, {"atoms": "Si2–O4", "group": "OH", "length_ang": 1.653, "bond_order": 0.74, "charge": -0.92, "hydrogen_bonds_accepted": 0, "angle_from_the_leaving_atom": 114}, {"atoms": "Si2–O5", "group": "O(Si)", "length_ang": 1.635, "bond_order": 0.72, "charge": -1.02, "hydrogen_bonds_accepted": 0, "angle_from_the_leaving_atom": 112}], "highest_filled_eV": -10.98, "lowest_empty_eV": 0.73}, "etchant_with_its_waters": {"molecules": "HF + H₃O⁺ + 3 H₂O", "highest_filled_eV": -12.274, "imaginary_modes_counted_as_real_per_cm": ["30i"]}}, "mechanism": "associative: the centre takes a new group, and the bond breaks afterwards", "lowest_path_found": [{"point": "the reactants' complex", "molecules": "Si₂CH₈O₃ + HF + H₃O⁺ + 3 H₂O", "free_energy_at_25_C_kJ_per_mol": {"ωB97M-V": 25.4, "PBE0-D3(BJ)": 21.0, "r²SCAN-D4": 22.7, "LC-ωPBE-D3(BJ)": 25.8, "ωB97M-V in C-PCM": 23.2}, "energy_without_thermal_terms_by_ωB97M-V_kJ_per_mol": -39.6, "centre": "Si2", "centre's_charge": 1.85, "centre's_neighbours": [{"atoms": "Si2–C6", "group": "CH₃, which leaves", "length_ang": 1.836, "bond_order": 0.82, "charge": -0.94}, {"atoms": "Si2–O1", "group": "OH", "length_ang": 1.672, "bond_order": 0.68, "charge": -0.86, "hydrogen_bonds_accepted": 1, "angle_from_the_leaving_atom": 111}, {"atoms": "Si2–O3", "group": "OH", "length_ang": 1.641, "bond_order": 0.76, "charge": -0.9, "hydrogen_bonds_accepted": 1, "angle_from_the_leaving_atom": 111}, {"atoms": "Si2–O4", "group": "O(Si)", "length_ang": 1.627, "bond_order": 0.75, "charge": -1.01, "hydrogen_bonds_accepted": 0, "angle_from_the_leaving_atom": 111}]}, {"point": "saddle 1", "what": "Between the two ends of its descents, Si2–F7 forms and H20 moves from F7 to O9.", "unstable_mode_per_cm": "206i", "that_mode_mostly_changes": ["Si2–F7", "F7–H20", "O9–H20"], "free_energy_at_25_C_kJ_per_mol": {"ωB97M-V": 47.7, "PBE0-D3(BJ)": 55.2, "r²SCAN-D4": 51.2, "LC-ωPBE-D3(BJ)": 51.1, "ωB97M-V in C-PCM": 50.3}, "energy_without_thermal_terms_by_ωB97M-V_kJ_per_mol": -0.7, "centre": "Si2", "centre's_charge": 1.83, "centre's_neighbours": [{"atoms": "Si2–C6", "group": "CH₃, which leaves", "length_ang": 1.845, "bond_order": 0.82, "charge": -0.93}, {"atoms": "Si2–O1", "group": "OH", "length_ang": 1.646, "bond_order": 0.77, "charge": -0.91, "hydrogen_bonds_accepted": 0, "angle_from_the_leaving_atom": 120}, {"atoms": "Si2–O3", "group": "OH₂", "length_ang": 1.767, "bond_order": 0.51, "charge": -0.72, "hydrogen_bonds_accepted": 0, "angle_from_the_leaving_atom": 100}, {"atoms": "Si2–O4", "group": "O(Si)", "length_ang": 1.63, "bond_order": 0.74, "charge": -1.01, "hydrogen_bonds_accepted": 0, "angle_from_the_leaving_atom": 119}, {"atoms": "Si2–F7", "group": "F", "length_ang": 2.262, "bond_order": 0.18, "charge": -0.59, "hydrogen_bonds_accepted": 1, "angle_from_the_leaving_atom": 85}], "other_changing_bonds": [{"atoms": "F7–H20", "length_ang": 1.2, "bond_order": 0.35}, {"atoms": "O9–H20", "length_ang": 1.15, "bond_order": 0.47}]}, {"point": "intermediate 1", "what": "an adduct", "molecules": "Si₂CH₉O₃F + H₃O⁺ + 3 H₂O", "free_energy_at_25_C_kJ_per_mol": {"ωB97M-V": 22.4, "PBE0-D3(BJ)": 30.0, "r²SCAN-D4": 27.4, "LC-ωPBE-D3(BJ)": 29.9, "ωB97M-V in C-PCM": 22.3}, "energy_without_thermal_terms_by_ωB97M-V_kJ_per_mol": -52.5, "centre": "Si2", "centre's_charge": 1.84, "centre's_neighbours": [{"atoms": "Si2–C6", "group": "CH₃, which leaves", "length_ang": 1.858, "bond_order": 0.8, "charge": -0.92}, {"atoms": "Si2–O1", "group": "OH₂", "length_ang": 1.988, "bond_order": 0.34, "charge": -0.71, "hydrogen_bonds_accepted": 0, "angle_from_the_leaving_atom": 87}, {"atoms": "Si2–O3", "group": "OH", "length_ang": 1.692, "bond_order": 0.67, "charge": -0.84, "hydrogen_bonds_accepted": 1, "angle_from_the_leaving_atom": 120}, {"atoms": "Si2–O4", "group": "O(Si)", "length_ang": 1.655, "bond_order": 0.7, "charge": -1.02, "hydrogen_bonds_accepted": 0, "angle_from_the_leaving_atom": 122}, {"atoms": "Si2–F7", "group": "F", "length_ang": 1.707, "bond_order": 0.51, "charge": -0.64, "hydrogen_bonds_accepted": 0, "angle_from_the_leaving_atom": 97}]}, {"point": "saddle 2", "what": "Between the two ends of its descents, Si2–C6 breaks, H25 moves from O9 to C6 and H29 moves from O1 to O11.", "unstable_mode_per_cm": "1135i", "that_mode_mostly_changes": ["O9–H25", "C6–H25"], "free_energy_at_25_C_kJ_per_mol": {"ωB97M-V": 157.8, "PBE0-D3(BJ)": 158.7, "r²SCAN-D4": 147.0, "LC-ωPBE-D3(BJ)": 161.3, "ωB97M-V in C-PCM": 157.4}, "energy_without_thermal_terms_by_ωB97M-V_kJ_per_mol": 91.5, "centre": "Si2", "centre's_charge": 1.89, "centre's_neighbours": [{"atoms": "Si2–C6", "group": "CH₄, which leaves", "length_ang": 2.032, "bond_order": 0.46, "charge": -0.88}, {"atoms": "Si2–O1", "group": "OH₂", "length_ang": 1.829, "bond_order": 0.45, "charge": -0.72, "hydrogen_bonds_accepted": 0, "angle_from_the_leaving_atom": 87}, {"atoms": "Si2–O3", "group": "OH", "length_ang": 1.661, "bond_order": 0.73, "charge": -0.87, "hydrogen_bonds_accepted": 1, "angle_from_the_leaving_atom": 115}, {"atoms": "Si2–O4", "group": "O(Si)", "length_ang": 1.637, "bond_order": 0.73, "charge": -1.01, "hydrogen_bonds_accepted": 0, "angle_from_the_leaving_atom": 123}, {"atoms": "Si2–F7", "group": "F", "length_ang": 1.682, "bond_order": 0.53, "charge": -0.62, "hydrogen_bonds_accepted": 0, "angle_from_the_leaving_atom": 87}], "other_changing_bonds": [{"atoms": "O1–H29", "length_ang": 1.033, "bond_order": 0.63}, {"atoms": "C6–H25", "length_ang": 1.31, "bond_order": 0.47}, {"atoms": "O9–H25", "length_ang": 1.352, "bond_order": 0.3}, {"atoms": "O11–H29", "length_ang": 1.513, "bond_order": 0.2}]}, {"point": "the products' complex", "molecules": "Si₂H₅O₃F + CH₄ + H₃O⁺ + 3 H₂O", "free_energy_at_25_C_kJ_per_mol": {"ωB97M-V": -84.4, "PBE0-D3(BJ)": -77.5, "r²SCAN-D4": -85.9, "LC-ωPBE-D3(BJ)": -76.4, "ωB97M-V in C-PCM": -81.7}, "energy_without_thermal_terms_by_ωB97M-V_kJ_per_mol": -147.8, "centre": "Si2", "centre's_charge": 2.01, "centre's_neighbours": [{"atoms": "Si2–C6", "group": "CH₄, which leaves", "length_ang": 4.02, "bond_order": 0, "charge": -0.67}, {"atoms": "Si2–O1", "group": "OH", "length_ang": 1.617, "bond_order": 0.79, "charge": -0.93, "hydrogen_bonds_accepted": 0}, {"atoms": "Si2–O3", "group": "OH", "length_ang": 1.628, "bond_order": 0.75, "charge": -0.9, "hydrogen_bonds_accepted": 1}, {"atoms": "Si2–O4", "group": "O(Si)", "length_ang": 1.603, "bond_order": 0.75, "charge": -1.02, "hydrogen_bonds_accepted": 0}, {"atoms": "Si2–F7", "group": "F", "length_ang": 1.611, "bond_order": 0.62, "charge": -0.59, "hydrogen_bonds_accepted": 0}]}], "barrier": {"at_25_C_kJ_per_mol": {"ωB97M-V": 157.8, "PBE0-D3(BJ)": 158.7, "r²SCAN-D4": 147.0, "LC-ωPBE-D3(BJ)": 161.3, "ωB97M-V in C-PCM": 157.4}, "range_over_the_methods_kJ_per_mol": 14.3, "that_range_as_percent_of_ωB97M-V's_barrier": 9, "by_ωB97M-V_it_runs": "from the separate reactants to saddle 2", "its_parts_by_ωB97M-V_kJ_per_mol": {"energy_in_a_vacuum": 59.6, "the_continuum": 31.8, "zero_point_energy": 10.8, "thermal_enthalpy": -0.9, "minus_T_times_entropy": 56.4}, "the_same_rise_by_the_structures'_B3LYP-D4_kJ_per_mol": 175.3}, "rates": [{"celsius": 25, "barrier_by_ωB97M-V_kJ_per_mol": 157.8, "log10_of_the_rate_per_second_with_1_mol_per_L_of_etchant_with_its_parts_together": {"ωB97M-V": -14.9, "PBE0-D3(BJ)": -15.0, "r²SCAN-D4": -13.0, "LC-ωPBE-D3(BJ)": -15.5, "ωB97M-V in C-PCM": -14.8}}, {"celsius": 80, "barrier_by_ωB97M-V_kJ_per_mol": 168.3, "log10_of_the_rate_per_second_with_1_mol_per_L_of_etchant_with_its_parts_together": {"ωB97M-V": -12.0, "PBE0-D3(BJ)": -12.2, "r²SCAN-D4": -10.4, "LC-ωPBE-D3(BJ)": -12.6, "ωB97M-V in C-PCM": -12.0}}], "net_reaction": {"about": "That bond's reaction with the neutral reagent, between separate molecules in the continuum with no explicit water, each at 1 mol/L but for water, which is pure. Against eight measured equilibria, ωB97M-V's net reactions are 28 kJ/mol (109%) too favourable for the four in which HF replaces a borate's OH, and 6 (47%) off on average for the rest. Against the NBS tables (Wagman et al., J. Phys. Chem. Ref. Data 11, Suppl. 2, 1982), ωB97M-V in SMD hydrates a lone HF 14 kJ/mol (43%) too weakly, and a water 4 kJ/mol (16%) too strongly, which by itself makes the side with HF too high.", "smiles": "C[Si](O)(O)O[SiH3] + F >> C + O[Si](O)(F)O[SiH3]", "free_energy_at_25_C_kJ_per_mol": {"ωB97M-V": -132.0, "PBE0-D3(BJ)": -125.2, "r²SCAN-D4": -138.4, "LC-ωPBE-D3(BJ)": -126.3, "CCSD(T)": -134.4, "ωB97M-V in C-PCM": -138.0}, "energy_without_thermal_terms_by_ωB97M-V_kJ_per_mol": -128.7}, "other_saddles_or_held_points": {"about": "These are the structures' own B3LYP-D4 energies, with no thermal terms, above the reactants' complex. None is on the paths above.", "list": [{"between": ["the reactants' complex", "an adduct"], "is_a_saddle": true, "energy_kJ_per_mol": 57.6, "changing_bonds_ang": ["Si–F 2.02", "F–H 1.30", "O–H 1.09"]}, {"between": ["the reactants' complex", "an adduct"], "is_a_saddle": true, "energy_kJ_per_mol": 66.5, "changing_bonds_ang": ["Si–F 2.19", "O–H 1.53", "F–H 1.23", "O–H 1.03", "O–H 1.54", "O–H 1.03", "O–H 1.13"]}, {"between": ["an adduct", "an adduct"], "is_a_saddle": true, "energy_kJ_per_mol": 74.6, "changing_bonds_ang": ["Si–O 2.29"]}, {"between": ["an adduct", "an adduct"], "is_a_saddle": true, "energy_kJ_per_mol": 123.4, "changing_bonds_ang": ["O–H 1.90", "O–H 1.90"]}, {"between": ["the reactants' complex", "an adduct"], "is_a_saddle": true, "energy_kJ_per_mol": 145.8, "changing_bonds_ang": ["Si–F 2.44", "O–H 1.03", "F–H 1.62", "O–H 1.53"]}, {"between": ["the products' complex", "an adduct"], "is_a_saddle": true, "energy_kJ_per_mol": 172.2, "changing_bonds_ang": ["Si–C 2.03", "C–H 1.35", "O–H 1.46", "O–H 1.05", "O–H 1.29"]}, {"between": ["the products' complex", "an adduct"], "is_a_saddle": true, "energy_kJ_per_mol": 173.5, "changing_bonds_ang": ["Si–C 2.04", "C–H 1.33", "O–H 1.32"]}, {"between": ["the reactants' complex", "the products' complex"], "is_a_saddle": true, "energy_kJ_per_mol": 176.3, "changing_bonds_ang": ["Si–C 2.04", "Si–F 1.79", "C–H 1.34", "O–H 1.30"]}, {"between": ["the products' complex", "a side reaction's product"], "is_a_saddle": true, "energy_kJ_per_mol": 176.7, "changing_bonds_ang": ["O–H 1.48", "Si–C 2.02", "C–H 1.37", "O–H 1.27", "O–H 1.04"]}]}, "starts_in_the_search": 7626, "series": ["Si–CH₃, with OH or OSiH₃ on the centre, in which what changes is the number of OSiH₃ groups on the centre", "Si(OSiH₃)(OH)₂–CH₃ with each etchant"], "structures_ang": {"the separate cluster": ["C -0.397 -0.706 -1.971", "Si 0.187 -0.639 -0.228", "O 1.637 -1.423 -0.179", "O -0.876 -1.294 0.856", "O 0.368 0.902 0.288", "Si 0.000 2.008 1.450", "H -0.552 -1.749 -2.290", "H -1.351 -0.166 -2.078", "H 0.341 -0.245 -2.646", "H 2.095 -1.509 0.671", "H -1.137 -2.221 0.750", "H 0.542 1.575 2.761", "H 0.614 3.298 1.059", "H -1.471 2.168 1.558"], "the reactants' complex": ["O -1.060 1.251 0.604", "Si -1.031 -0.340 1.117", "O 0.559 -0.745 1.138", "O -1.828 -1.253 0.032", "Si -2.340 -1.672 -1.474", "C -1.761 -0.508 2.794", "F 1.745 2.293 -2.056", "O 1.096 2.675 0.398", "O 2.496 1.088 1.773", "O 0.540 0.312 -2.553", "O 1.576 -1.743 -1.159", "H -1.906 1.725 0.573", "H 0.958 -1.140 0.320", "H -2.697 -0.460 -2.248", "H -1.272 -2.421 -2.175", "H -3.534 -2.537 -1.324", "H -1.178 0.070 3.528", "H -2.797 -0.133 2.805", "H -1.771 -1.563 3.109", "H 2.545 1.308 2.717", "H 0.206 2.190 0.463", "H 1.393 2.584 -0.558", "H 0.949 -0.473 -2.096", "H 1.857 0.337 1.701", "H 1.744 2.103 0.985", "H 1.220 1.398 -2.306", "H 0.540 0.107 -3.502", "H 2.541 -1.846 -1.198", "H 1.212 -2.609 -1.408"], "saddle 1": ["O 1.602 -0.609 1.247", "Si 0.268 -0.447 0.296", "O -0.561 -1.888 0.896", "O 0.392 -0.996 -1.235", "Si 1.106 -0.669 -2.684", "C -0.984 0.848 0.693", "F 1.492 1.278 -0.505", "O -1.322 -1.936 3.341", "O 0.609 3.158 -1.603", "O -1.202 4.326 -0.152", "O 0.202 -4.214 0.142", "H 2.261 0.092 1.130", "H -0.246 -2.815 0.586", "H 2.581 -0.626 -2.555", "H 0.607 0.609 -3.245", "H 0.729 -1.775 -3.595", "H -1.419 1.249 -0.235", "H -0.525 1.683 1.242", "H -1.800 0.432 1.303", "H 1.024 2.234 -1.058", "H -0.671 -2.362 3.923", "H -0.866 -1.935 1.872", "H -2.144 -2.435 3.475", "H 0.176 2.863 -2.422", "H -0.100 3.614 -1.035", "H -0.928 5.201 0.169", "H -1.376 3.807 0.650", "H 1.170 -4.285 0.128", "H -0.075 -4.402 -0.770"], "intermediate 1": ["O 1.001 -0.332 -0.102", "Si 0.409 1.552 0.132", "O -0.978 0.891 0.840", "O 0.444 1.580 -1.523", "Si -0.097 2.574 -2.717", "C 1.944 1.818 1.144", "F -0.212 3.137 0.265", "O -2.085 -2.915 0.023", "O -1.359 -1.393 1.914", "O 1.211 -1.900 2.164", "O -0.517 -1.705 -1.873", "H 1.139 -0.890 0.701", "H -1.633 1.552 1.115", "H 0.609 3.878 -2.689", "H -1.557 2.806 -2.596", "H 0.181 1.900 -4.007", "H 2.044 1.041 1.918", "H 2.833 1.747 0.496", "H 1.947 2.803 1.632", "H -0.023 -2.291 -2.471", "H -3.029 -2.852 -0.195", "H -1.602 -2.533 -0.750", "H 1.529 -2.812 2.070", "H -1.702 -2.028 1.165", "H -0.422 -1.684 2.133", "H 1.678 -1.534 2.933", "H -1.244 -0.467 1.483", "H -0.977 -1.079 -2.456", "H 0.469 -0.863 -0.752"], "saddle 2": ["O -0.053 -0.942 -0.623", "Si 0.269 0.851 -0.461", "O -0.260 1.033 -2.025", "O 1.835 0.497 -0.144", "Si 3.228 1.244 0.332", "C -1.182 0.883 0.961", "F 0.429 2.504 -0.192", "O 1.176 -2.324 1.299", "O 0.767 0.058 2.521", "O -2.552 -0.083 -3.194", "O -2.343 -1.888 -1.208", "H 0.400 -1.532 0.045", "H -0.265 1.950 -2.339", "H 2.988 2.144 1.484", "H 3.788 2.026 -0.797", "H 4.181 0.180 0.721", "H -1.349 1.777 1.575", "H -1.725 1.099 0.016", "H -1.717 -0.001 1.336", "H -2.995 -1.742 -0.505", "H 0.736 -3.128 1.622", "H 2.091 -2.585 1.106", "H -3.266 0.570 -3.127", "H 0.978 -0.880 2.272", "H -0.090 0.500 1.574", "H -1.755 0.371 -2.839", "H 0.278 0.015 3.361", "H -2.598 -1.272 -1.945", "H -0.991 -1.324 -0.826"], "the products' complex": ["O -1.980 0.090 0.791", "Si -1.178 1.491 0.689", "O 0.354 1.391 1.231", "O -1.171 2.100 -0.794", "Si -0.508 2.664 -2.192", "C -1.002 -1.161 -2.328", "F -1.994 2.543 1.596", "O 2.273 0.205 -0.344", "O 0.827 -0.199 3.352", "O -0.354 -1.937 1.624", "O 1.531 -2.154 -0.087", "H -1.477 -0.722 1.047", "H 0.545 0.881 2.064", "H -0.375 4.136 -2.101", "H 0.826 2.051 -2.392", "H -1.407 2.304 -3.310", "H -1.852 -0.481 -2.480", "H -0.145 -0.594 -1.938", "H -1.281 -1.937 -1.601", "H 0.395 0.029 4.192", "H 1.618 0.732 0.177", "H 2.196 0.525 -1.258", "H 1.853 -1.145 -0.245", "H 1.763 -0.336 3.572", "H -0.724 -2.763 1.974", "H -0.728 -1.630 -3.284", "H 0.062 -1.463 2.388", "H 1.182 -2.497 -0.929", "H 0.749 -2.125 0.586"]}, "run_times": ["search by a learned potential (OrbMol-v2) plus a model of solvation (29 atoms): 827 s on 32 vCPUs (AMD EPYC).", "convergence of saddles, with the descents to their ends, by B3LYP-D4 in C-PCM water, in PySCF, 18 runs (29 atoms): 87 to 2,309 s each on 8 vCPUs (AMD EPYC, Intel Xeon).", "relaxation of the lowest candidates by B3LYP-D4 in C-PCM water, in PySCF, 4 runs (29 atoms): 174 to 782 s each on 8 vCPUs (AMD EPYC).", "vibrations by B3LYP-D4 in C-PCM water, in PySCF, 5 runs (29 atoms): 749 to 1,474 s each on 16 vCPUs (AMD EPYC, Intel Xeon).", "def2-TZVPD single points in PySCF, in four functionals in SMD water, and in ωB97M-V also in C-PCM and a vacuum, 14 runs (2 to 29 atoms): 11 to 1,475 s each on 4 vCPUs (AMD EPYC, Intel Xeon).", "search by a learned potential (OrbMol-v2) plus a model of solvation, 3 runs (11 to 15 atoms): 97 to 392 s each on 16 vCPUs (AMD EPYC, Intel Xeon).", "relaxation of the lowest candidates by B3LYP-D4 in C-PCM water, in PySCF, 5 runs (2 to 15 atoms): 12 to 236 s each on 4 vCPUs (AMD EPYC, Intel Xeon).", "vibrations by B3LYP-D4 in C-PCM water, in PySCF, 5 runs (2 to 15 atoms): 7 to 393 s each on 4 vCPUs (AMD EPYC).", "search by a learned potential (OrbMol-v2) plus a model of solvation, 2 runs (2 to 5 atoms): 11 to 12 s each on 4 vCPUs (AMD EPYC)."]}